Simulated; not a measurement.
{"formula": "BaCaGa4O8", "space_group": "Imm2", "property": "point defect", "of": {"defect": "Li on Ca's site"}, "method": {"name": "DD-RSH-CAM supercell at one k-point, with the atoms held where r²SCAN left them after a search in PBEsol, and corrected for its size", "program": "VASP 6.6.1, with our DFT code for the band gap and the permittivities, and pydefect 0.10.1 for the correction", "known_error": "Four deep acceptors' levels were 0.4 to 1.2 eV deeper than measured."}, "notes": ["Charges from +1 to −1 were calculated, in a supercell of 56 atoms whose images lie 9.7 Å apart. There, at one mean-value k-point, away from Γ, VASP relaxed ten defect structures with PBEsol, and then, with r²SCAN, the best at each charge that the defect held. A relaxation stops, often at its first step in the second functional, once it is predicted to gain under 4 meV more in the first or 8 meV in the second, and that gain is counted. One that runs out of steps may have up to 50 meV left. The size correction (after Kumagai and Oba) uses a static permittivity of 10.9 to 11.9 by axis.", "This Li has no valence electron left to give once the defect's charge is −1, so at +1 the further holes are on the host's atoms. Only the nearest neighbours are listed, so longer bonds may be left out.", "In our tests on nine oxides of Zn, Cd or main-group metals, DD-RSH-CAM's gap was always wider than the measured one, by 0.7 eV on average. So this gap may be too wide, and levels may lie nearer one edge or both than is given.", "The remaining notes are on the crystal's structure and ground state.", "The gap in r²SCAN is typically 20 to 30% too narrow, by our tests."], "caution": "Some of these results are doubtful; see the notes after them.", "values": {"host_band_gap_eV": 6.77, "stable_charges": [1, -1], "transition_levels": [{"charges": "+1/-1", "above_valence_band_eV": 2.65, "below_conduction_band_eV": 4.13}]}, "structure": {"cell": {"a": 8.235, "b": 9.185, "c": 5.159}, "sites": [["Ba", "2a", 0, 0, 0], ["Ca", "2b", 0, 0.5, 0.4207], ["Ga", "8e", 0.2084, 0.3325, 0.9495], ["O", "4c", 0.1925, 0, 0.5633], ["O", "4d", 0, 0.3262, 0.0786], ["O", "8e", 0.2047, 0.3345, 0.5918]], "relaxed_in": "r²SCAN", "starting_structure": "a measured one from the Crystallography Open Database"}, "ground_state": {"method": "r²SCAN", "program": "our DFT code", "energy_above_hull_meV_per_atom": 0, "magnetic_order": "none"}, "notes_on_the_results": {"notes": ["VASP then ran DD-RSH-CAM on three of the defect's structures and on the perfect cell, with the atoms held. Those are the states that were stable in r²SCAN or might become so, and the hybrid hasn't tested any other charge. The valence-band top is the perfect cell's highest level, moved by r²SCAN's step from its k-point to the true top, and the gap of 6.8 eV is DD-RSH-CAM's by our DFT code. DD-RSH-CAM's share of exact exchange falls from 100% at short range to 30% at long range, which is the inverse of the crystal's electronic permittivity, and is half way between at 0.3 Å.", "As the Fermi level rises through the gap, the defect's charge goes from +1 to −1. (+1/−1) lies 2.65 eV above the valence-band top and 4.13 eV below the conduction-band bottom. It takes more than one electron at once (negative U), and there the charge 0 lies 0.12 eV higher.", "Counting from the valence-band top, the study from r²SCAN's energies, in HSE06's gap of 4.9 eV, has (+1/0) at 1.20 eV; (0/−1) at 1.35 eV. That puts (+1/0) 3.73 eV and (0/−1) 3.58 eV below HSE06's conduction-band bottom.", "At a charge of −1, it has 4 O at 2.16 to 2.29 Å, where Ca had 6 O at 2.38 to 2.44 Å (of which 2 O are now 2.91 Å away), and lies 0.5 Å off the site. At a charge of +1, it has 6 O at 2.28 to 2.32 Å, where Ca had 6 O at 2.38 to 2.44 Å, and lies 0.3 Å off the site, and 2 O atoms have moved 0.9 Å off their sites, and two O have formed a bond of 1.50 Å.", "At a charge of +1, DD-RSH-CAM leaves a force of 1.2 eV/Å, net of any in the perfect cell, on an atom, so that state might gain up to some tenths of an eV by relaxing."]}, "run_times": {"this_property": ["Our DFT code, r²SCAN DFPT permittivity and Born charges with their ground state (14 atoms, 45 k-points, further k-points of its own for the field's response): 12 s on 16 vCPUs (AMD EPYC).", "Our DFT code, RPA@r²SCAN dielectric matrix at one q-point with its ground state (14 atoms, 3 k-points, 814 empty bands, 150 eV screening cutoff): 18 s on 16 vCPUs (Intel Xeon).", "Our DFT code, DD-RSH-CAM single point (14 atoms, 32 k-points): 47 s on 16 vCPUs (Intel Xeon).", "Our DFT code, DD-RSH-CAM's screened stand-in single point with band energies (14 atoms, 32 k-points, bands at 1 k-point): 72 s on 16 vCPUs (Intel Xeon).", "Our DFT code, r²SCAN single point (14 atoms, 45 k-points): 12 s on 4 vCPUs (Intel Xeon).", "Our DFT code, HSE06 single point with band energies (14 atoms, 32 k-points, bands at 1 k-point): 92 s on 16 vCPUs (Intel Xeon).", "Our DFT code, r²SCAN single point with band energies (14 atoms, 144 k-points, bands at 4 k-points): 12 s on 4 vCPUs (AMD EPYC).", "Our DFT code, r²SCAN DFPT Γ-point phonons, permittivity and Born charges with their ground state (14 atoms, 45 k-points, further k-points of its own for the field's response): 32 s on 16 vCPUs (AMD EPYC).", "pydefect, finite-size charge corrections, 10 runs: 2 to 3 s each on 4 vCPUs, summing to 23 s.", "Its runs, timed or not, include those on the perfect crystal, and the semilocal search for the defect's structures."]}}